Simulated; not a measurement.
{"formula": "Sr3Ga4O9", "space_group": "P-1", "property": "self-trapping of a carrier as a small polaron", "of": {"carrier": "electron"}, "method": {"name": "r²SCAN supercell at one k-point, searched from several distortions in PBEsol, with the carrier's self-interaction avoided by taking its energy from an orbital of the distorted, neutral cell and its forces from a run with a twentieth of it, and corrected for the cell's size", "program": "VASP 6.6.1, with our DFT code for the permittivities, and pydefect 0.10.1 for the correction", "known_error": "In 34 cases in oxides and halides, of which only three were free holes, it agreed with measurement on whether a carrier traps itself."}, "notes": ["A starting distortion around a single atom was calculated for Ga, and for no other element. A lower state may have been missed, since the starting structures covered three of the four sites of Ga.", "The remaining notes are on the crystal's structure and ground state.", "The gap in r²SCAN is typically 20 to 30% too narrow, by our tests."], "values": {"trapping_energy_eV": 0.0}, "structure": {"cell": {"a": 6.752, "b": 8.037, "c": 9.721, "alpha": 85.1, "beta": 72.56, "gamma": 74.36}, "sites": [["Sr", "2i", 0.0587, 0.0521, 0.1889], ["Sr", "2i", 0.1855, 0.5684, 0.177], ["Sr", "2i", 0.3132, 0.2148, 0.4605], ["Ga", "2i", 0.2511, 0.7496, 0.4434], ["Ga", "2i", 0.3355, 0.5515, 0.7336], ["Ga", "2i", 0.3906, 0.1709, 0.8006], ["Ga", "2i", 0.4388, 0.8055, 0.919], ["O", "2i", 0.0195, 0.8168, 0.3761], ["O", "2i", 0.206, 0.3734, 0.7632], ["O", "2i", 0.2171, 0.7409, 0.6383], ["O", "2i", 0.2425, 0.0155, 0.8984], ["O", "2i", 0.292, 0.2423, 0.2027], ["O", "2i", 0.3016, 0.6359, 0.9123], ["O", "2i", 0.377, 0.5223, 0.371], ["O", "2i", 0.4104, 0.801, 0.1143], ["O", "2i", 0.4368, 0.8973, 0.3849]], "relaxed_in": "r²SCAN", "starting_structure": "a calculated one from the Materials Project"}, "ground_state": {"method": "r²SCAN", "program": "our DFT code", "energy_above_hull_meV_per_atom": 0, "magnetic_order": "none"}, "notes_on_the_results": {"notes": ["The supercell has 96 atoms, and its images lie 11.8 Å apart. In that cell, at one mean-value k-point, away from Γ, VASP relaxed four starting distortions with PBEsol, in which none bound the electron, and then the likeliest of them with r²SCAN. In r²SCAN, at that k-point, the undistorted cell's lowest empty orbital is 54% on O, 33% on Ga and 13% on Sr, counting only what lies within spheres about the atoms, which would miss much of it if it is s-like. The electron's level is the energy of the lowest empty orbital of the distorted, neutral cell.", "A localised electron is only metastable, and costs 0.43 eV more than a free one at the conduction-band bottom. So the trapping energy is given as 0. Its level lies 1.09 eV below that edge, and the distortion costs 1.52 eV.", "32% of its orbital is on one Ga, with 38% in all on three O nearby. The Ga's 4 bonds to O, of 1.84 to 1.87 Å, lengthen by between 0.08 and 0.17 Å. The Ga moves 0.30 Å relative to those neighbours.", "These energies already include pydefect's correction for the cell's small size, mostly for the ions' polarisation beyond it. It lowers the electron's energy by 0.36 eV and deepens its level by 0.71 eV, but those parts depend on the supercell, and only the totals belong to the crystal. The correction uses a high-frequency permittivity of 3.1 to 3.2 by axis, and a static permittivity of 8.3 to 10.1 by axis."]}, "run_times": {"this_property": ["Our DFT code, r²SCAN single point (32 atoms, 24 k-points): 13 s on 4 vCPUs (Intel Xeon 6975P-C).", "Our DFT code, r²SCAN DFPT Γ-point phonons, permittivity and Born charges with their ground state (32 atoms, 24 k-points, further k-points of its own for the field's response): 2.4 min on 16 vCPUs (AMD EPYC).", "pydefect, finite-size charge corrections: 3 s on 4 vCPUs (Intel Xeon)."]}}